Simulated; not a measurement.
{"formula": "Li6PbI8", "space_group": "Fm-3m", "property": "orbital make-up of the electronic states", "method": {"name": "r²SCAN+rVV10, with Löwdin's projections of the states", "program": "our DFT code", "known_error": "In our tests on 61 crystals, our DFT code and VASP agreed within 0.05 eV on a centre and 1 point on a share nine times in ten, but another choice of orbitals often changes a share by 10 to 60% of itself, and typically moves a centre by 0.1 eV, or by 0.3 for an early metal's d and 0.7 for a metal's p."}, "notes": ["Our DFT code projects the states on free atoms' orbitals, made orthogonal by Löwdin's method, and our own script averages over energy, so counts and shares are approximate.", "A shell's centre is the mean energy of the middle 80% of its filled states, over all its element's atoms, and its marks are the means around their 10% and 90% points. Its count includes its share of the bonds, so a formally empty shell has one too.", "Energies are from the valence-band top, and states are counted down to −17 eV. A shell may have gaps between its marks, so its centre is a mean and needn't be a level. Weight in a distant band can pull a mark far out, and the centre too.", "The shares of the highest filled and the lowest empty state are means over any states that are degenerate with them. Those within 0.3 eV can differ, since a flatter band nearby can outweigh that state.", "The rest of the states lies in shells that aren't named, such as most elements' outer s, or in no orbital, as between the atoms. Most metals' empty p shells aren't projected on, so their neighbours' counts and shares take in part of that weight.", "These states are calculated without spin–orbit coupling, which would split I 5p and Pb 6p.", "The remaining notes are on the crystal's structure and ground state.", "Without spin–orbit coupling, the gap in r²SCAN+rVV10 of a halide of Tl or Pb is typically about 10% too narrow.", "With spin–orbit coupling a gap in r²SCAN+rVV10 is usually too narrow, so it needn't be nearer the real one than the gap without."], "structure": {"cell": {"a": 12.132}, "sites": [["Li", "24d", 0, 0.25, 0.25], ["Pb", "4a", 0, 0, 0], ["I", "8c", 0.25, 0.25, 0.25], ["I", "24e", 0.2608, 0, 0]], "relaxed_in": "r²SCAN+rVV10", "starting_structure": "a calculated one from the Alexandria database"}, "values": {"filled_shells": {"Pb 6s": {"electrons_per_atom": 2.0, "centre_eV": -6.71, "lower_mark_eV": -8.8, "upper_mark_eV": -0.5}, "Pb 6p": {"electrons_per_atom": 1.7, "centre_eV": null, "lower_mark_eV": null, "upper_mark_eV": -1.5}, "I 5p": {"electrons_per_atom": 5.6, "centre_eV": -1.86, "lower_mark_eV": -3.2, "upper_mark_eV": -0.8}}, "shares_within_0.3_eV_of_the_valence_band_top_percent": {"I 5p": 82, "Pb 6s": 16, "the rest": 2}, "shares_within_0.3_eV_of_the_conduction_band_bottom_percent": {"Pb 6p": 67, "I 5p": 19, "the rest": 14}, "shares_of_the_highest_filled_state_percent": {"I 5p": 83, "Pb 6s": 16, "the rest": 1}, "shares_of_the_lowest_empty_state_percent": {"Pb 6p": 69, "I 5p": 16, "the rest": 15}}, "ground_state": {"method": "r²SCAN+rVV10", "program": "our DFT code", "energy_above_hull_meV_per_atom": 15, "magnetic_order": "none"}, "notes_on_the_results": {"notes": ["Part of Pb 6p lies far down, among the s bands, which pull its lower mark down to −11.6 eV, and can pull its centre too, which comes out at −3.53 eV, so neither is given as a value."]}, "run_times": {"this_property": ["Our DFT code, r²SCAN+rVV10 single point with density of states (15 atoms, 4×4×4 k-mesh, 8×8×8 k-mesh for the density of states): 24 s on 16 vCPUs (Intel Xeon)."]}}